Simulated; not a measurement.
{"formula": "TlCuScBr6", "space_group": "C2", "property": "magnetic ground state among collinear orders", "method": {"name": "r²SCAN+U+rVV10 (U = 3 eV on Cu)", "program": "dft", "known_error": "It can choose the wrong order, or give one to a crystal that really has none, and on three antiferromagnets of divalent Cu in our tests, r²SCAN with a U made the strongest coupling 1.3 to 1.9 times the measured one. Its competing phases and elements may have used any of our builds. Put on one zero, their energies agreed within 0.13 meV per atom in nine of ten, but about one magnetic run in fifty ended in another state."}, "notes": ["The moments are spins alone, and a site's is that within a sphere whose radius is about 0.4 of its atom's shortest bond.", "A label such as Br3 counts that element's sites, in the structure's order.", "The values with spin–orbit coupling rest on a further run, with no atom moved and the spins started along c. All the others leave it out.", "In our tests on five chlorides and bromides, the gap in r²SCAN with a U was up to 1.5 eV too narrow.", "Where Cu is beyond divalent, the gap and the moments can be false: r²SCAN with a U gave both to LaCuO₃, whose films are paramagnetic metals (Wang et al., arXiv:2504.07369, 2025).", "With a U, an order of the d orbitals can distort a crystal far more than it really does."], "caution": "Some of these results are doubtful; see the notes after them.", "structure": {"cell": {"a": 7.166, "b": 11.219, "c": 6.961, "beta": 95.92}, "sites": [["Tl", "2a", 0, 0, 0], ["Cu", "2b", 0, 0.3155, 0.5], ["Sc", "2b", 0, 0.6613, 0.5], ["Br", "4c", 0.1165, 0.4727, 0.7231], ["Br", "4c", 0.1814, 0.7962, 0.7523], ["Br", "4c", 0.1903, 0.165, 0.6859]], "relaxed_in": "r²SCAN+U+rVV10 (U = 3 eV on Cu)", "starting_structure": "a calculated one from the Alexandria database"}, "values": {"magnetic_order": "antiferromagnetic", "kind_of_order_is_decided_in_this_method": true, "net_moment_μB_per_formula_unit": 0.0, "site_moments_μB": {"Cu": [0.47, -0.47], "Br3": [0.07, -0.07], "Br1": [0.09, -0.09]}, "with_spin_orbit": {"sizes_of_spin_moments_μB": {"Cu": 0.47}}, "without_it_on_the_same_k_points": {"sizes_of_spin_moments_μB": {"Cu": 0.47}}, "list_of_orders": [{"order": "the ground state's order (spins opposed in none of the Cu–Cu pairs at 6.66 Å and all at 6.96 Å)", "energy_meV_per_magnetic_atom": -4.0}, {"order": "spins opposed in half of the Cu–Cu pairs at 6.66 Å and none at 6.96 Å", "energy_meV_per_magnetic_atom": -3.4}, {"order": "spins opposed in all of the Cu–Cu pairs at 6.66 Å and all at 6.96 Å", "energy_meV_per_magnetic_atom": -2.8}, {"order": "parallel spins", "energy_meV_per_magnetic_atom": 0}]}, "ground_state": {"method": "r²SCAN+U+rVV10", "program": "dft", "energy_above_hull_meV_per_atom": 49}, "notes_on_the_results": {"notes": ["By their coarse meshes of k-points, the list's energies can be several meV off.", "The crystal's relaxation began in space group P312 with 9 atoms in the primitive cell, and didn't keep that symmetry.", "Spins are parallel out to 6.66 Å, and opposed in all of the Cu–Cu pairs at 6.96 Å and in none at 7.17 Å. The spins form alternating (001) layers, 6.9 Å apart. With its spins parallel, the net moment is 1.00 μB per formula unit, which counts the spin outside the spheres too.", "This is the lowest state found from seven collinear starts. The list's distances and energies, per Cu, are from rougher runs with fewer k-points, on the structure relaxed from parallel spins. With the two compared states relaxed and with the full k-points, this state lies 4.2 meV per Cu below parallel spins. The list leaves out further states, from +0.6 up.", "The electrons with a U may settle in several states, and this is the lowest that a search found in this cell. The orbitals with a U have less symmetry than the starting structure, and the atoms were free to follow. A run that starts from free atoms' orbitals, with high parallel spins, ends instead in a metal. That lies 8 meV per atom above the lowest state that a search of the orbitals finds, with both on a starting guess that a learned potential had relaxed and DFT hadn't."]}}